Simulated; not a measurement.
{"formula": "VS2", "space_group": "P-3m1", "property": "magnetic ground state among collinear orders", "method": {"name": "r²SCAN+rVV10", "program": "dft", "known_error": "On metals of V to Ni other than oxides and halides in our tests, it told rightly whether a magnet has a net moment or is an antiferromagnet in 82 of 96, made strong magnets' net moments 14% too large on average, and gave moments to 13 of 22 that have no magnetic order."}, "notes": ["The moments are spins alone, and a site's is that within a sphere whose radius is about 0.4 of its atom's shortest bond.", "The polarisation is averaged over about 0.1 eV.", "Moments that are too large can reverse the polarisation's sign, as they do in iron.", "A real form can lie above another if it is made at high pressure or temperature. DFT can also misrank two forms, as r²SCAN puts rutile above anatase, and hcp Co above bcc.", "In our tests, without rVV10, r²SCAN made most magnetic metals' net moments too large, a few by over half. A weak moment can be several times too large, and even a large one may not be real."], "caution": "Some of these results are doubtful; see the notes after them.", "structure": {"cell": {"a": 3.257, "c": 5.746}, "sites": [["V", "1a", 0, 0, 0], ["S", "2d", "1/3", "2/3", 0.2472]], "relaxed_in": "r²SCAN+rVV10", "starting_structure": "a calculated one from the Materials Project"}, "values": {"magnetic_order": "ferromagnetic", "kind_of_order_is_decided_in_this_method": false, "net_moment_μB_per_formula_unit": 1.0, "magnetisation_T": 0.22, "site_moments_μB": {"V": 1.04, "S": -0.1}, "spin_polarisation_at_fermi_level_percent": 63, "list_of_orders": [{"order": "parallel spins", "energy_meV_per_magnetic_atom": 0}, {"order": "spins opposed in none of the V–V pairs at 3.26 Å and all at 5.75 Å", "energy_meV_per_magnetic_atom": 2.9}, {"order": "spins opposed in 1/3 of the V–V pairs at 3.26 Å and none at 5.75 Å", "energy_meV_per_magnetic_atom": 51}, {"order": "spins opposed in 1/3 of the V–V pairs at 3.26 Å and all at 5.75 Å", "energy_meV_per_magnetic_atom": 54}]}, "ground_state": {"method": "r²SCAN+rVV10", "program": "dft", "energy_above_hull_meV_per_atom": 27}, "notes_on_the_results": {"notes": ["By their coarse meshes of k-points, the list's energies can be several meV off.", "Another structure of this formula, one from the Materials Project in space group P6_3/mmc, lies 13 meV per atom below the crystal.", "The magnetic order is undecided, since the lowest states are too close to rank with confidence. One of them has opposed spins and no net moment, and the values are for another.", "This is the lowest state found from nine collinear starts. The list's distances and energies, per V, are from rougher runs with fewer k-points, on the structure relaxed from parallel spins. With the two compared states relaxed and with the full k-points, the best other state lies 2.9 meV per V higher. The list leaves out further states, from +62 up.", "The V ions lie on a symmetry axis and, by a rough count from the net moment, may have their d level partly filled, and no run started from a Jahn–Teller distortion that alternates from ion to ion. So r²SCAN+rVV10 could have missed a gap that needs such a distortion, or an order of the orbitals or charges.", "The ground state's bands, in r²SCAN+rVV10, touch or overlap only slightly, and that functional can close a real gap."]}}